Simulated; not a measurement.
{"series": "GaN with 4 Zn on cation sites and 4 X on cation sites, in a cell of 48 formula units, as a film at +2% strain", "what_changes": "the element X", "about": "These values are gathered from the members' own records, and the series may have further members that aren't given here. A pair of members is compared in the methods that have both. The methods disagree on it if two put it in opposite orders, each by more than any stated margin, and it's otherwise too close to tell if one is within that margin. Signs are counted likewise. A percentage is null where the mean size is within the margin. Agreement between methods doesn't show that they're right.", "quantities": [{"quantity": "the wurtzite phase's gap, in eV", "methods_and_checks": ["DFT, from structures that the learned potential PET-MAD proposed. Each semilocal functional has its own relaxations, and any other method is a single point on those of r²SCAN+rVV10. A film is a bulk cell, strained from its own composition's stress-free wurtzite phase. The gap counts a defect's level. The nearest checks against measurements follow. The HSE06 gap, against AlScN, AlBN, AlYN and ZnMgO films: 12% off on 13 values (mark 10%); the changes are 39% off; 7 of 8 go the right way. This missed our marks."], "members": [{"member": "Ti", "r²SCAN+rVV10": 1.94, "r²SCAN": 1.95, "PBEsol": 1.62, "LDA": 1.63, "HSE06": 2.85}, {"member": "Zr", "r²SCAN+rVV10": 1.87, "r²SCAN": 1.87, "PBEsol": 1.44, "LDA": 1.64, "HSE06": 2.74}, {"member": "Hf", "r²SCAN+rVV10": 1.85, "r²SCAN": 1.85, "PBEsol": 1.42, "LDA": 1.63, "HSE06": 2.73}, {"member": "Si", "r²SCAN+rVV10": 1.9, "r²SCAN": 1.9, "PBEsol": 1.45, "LDA": 1.67, "HSE06": 2.81}], "agreement": {"margin": 0.03, "all methods": {"on_each_member's_sign": {"agree": 4, "disagree": 0}, "on_each_pair's_order": {"agree": 0, "disagree": 1, "too_close_to_tell": 5}}, "r²SCAN against r²SCAN+rVV10": {"on_each_member's_sign": {"agree": 4, "disagree": 0}, "on_each_pair's_order": {"agree": 4, "disagree": 0, "too_close_to_tell": 2}, "mean_difference": 0.0025, "mean_absolute_difference_as_percent_of_the_mean_size": 0.1, "mean_absolute_difference_in_changes_between_members_as_percent_of_their_mean_size": 10.0}, "PBEsol against r²SCAN+rVV10": {"on_each_member's_sign": {"agree": 4, "disagree": 0}, "on_each_pair's_order": {"agree": 3, "disagree": 0, "too_close_to_tell": 3}, "mean_difference": -0.408, "mean_absolute_difference_as_percent_of_the_mean_size": 21.6, "mean_absolute_difference_in_changes_between_members_as_percent_of_their_mean_size": 130.0}, "LDA against r²SCAN+rVV10": {"on_each_member's_sign": {"agree": 4, "disagree": 0}, "on_each_pair's_order": {"agree": 1, "disagree": 1, "too_close_to_tell": 4}, "mean_difference": -0.248, "mean_absolute_difference_as_percent_of_the_mean_size": 13.1, "mean_absolute_difference_in_changes_between_members_as_percent_of_their_mean_size": 90.0}, "HSE06 against r²SCAN+rVV10": {"on_each_member's_sign": {"agree": 4, "disagree": 0}, "on_each_pair's_order": {"agree": 4, "disagree": 0, "too_close_to_tell": 2}, "mean_difference": 0.893, "mean_absolute_difference_as_percent_of_the_mean_size": 47.2, "mean_absolute_difference_in_changes_between_members_as_percent_of_their_mean_size": 50.0}}}, {"quantity": "the barrier to uniform reversal by the layered hexagonal structure, in meV per formula unit", "methods_and_checks": ["DFT, from structures that the learned potential PET-MAD proposed. Each semilocal functional has its own relaxations, and any other method is a single point on those of r²SCAN+rVV10. A film is a bulk cell, strained from its own composition's stress-free wurtzite phase. A barrier is its top over the starting state, so it leaves out the larger climb from any lower structure on the way. Barriers have no measured values. The nearest checks against measurements follow, for r²SCAN+rVV10. The steepest slope of a uniform reversal's energy against its polarisation, in stress-free cells, against alloy films' coercive fields: 4.0 times as large on 9 values (mark 50%). This missed our marks. In clamped AlScN it's 6 times. Films switch by nuclei and moving walls. That slope's relative changes, against those of coercive fields: the changes are 39% off; 12 of 14 go the right way. This met our marks."], "members": [{"member": "Ti", "r²SCAN+rVV10": 371.2, "r²SCAN": 374.3, "PBEsol": 350.5, "LDA": 365.0, "HSE06": 381.1}, {"member": "Zr", "r²SCAN+rVV10": 357.2, "r²SCAN": 359.0, "PBEsol": 337.9, "LDA": 353.3, "HSE06": 363.3}, {"member": "Hf", "r²SCAN+rVV10": 359.8, "r²SCAN": 362.1, "PBEsol": 341.2, "LDA": 356.8, "HSE06": 368.6}, {"member": "Si", "r²SCAN+rVV10": 460.0, "r²SCAN": 461.5, "PBEsol": 433.1, "LDA": 451.1, "HSE06": 468.8}], "agreement": {"margin": 2.0, "all methods": {"on_each_member's_sign": {"agree": 4, "disagree": 0}, "on_each_pair's_order": {"agree": 6, "disagree": 0}}, "r²SCAN against r²SCAN+rVV10": {"on_each_member's_sign": {"agree": 4, "disagree": 0}, "on_each_pair's_order": {"agree": 6, "disagree": 0}, "mean_difference": 2.18, "mean_absolute_difference_as_percent_of_the_mean_size": 0.6, "mean_absolute_difference_in_changes_between_members_as_percent_of_their_mean_size": 1.7}, "PBEsol against r²SCAN+rVV10": {"on_each_member's_sign": {"agree": 4, "disagree": 0}, "on_each_pair's_order": {"agree": 6, "disagree": 0}, "mean_difference": -21.4, "mean_absolute_difference_as_percent_of_the_mean_size": 5.5, "mean_absolute_difference_in_changes_between_members_as_percent_of_their_mean_size": 8.2}, "LDA against r²SCAN+rVV10": {"on_each_member's_sign": {"agree": 4, "disagree": 0}, "on_each_pair's_order": {"agree": 6, "disagree": 0}, "mean_difference": -5.5, "mean_absolute_difference_as_percent_of_the_mean_size": 1.4, "mean_absolute_difference_in_changes_between_members_as_percent_of_their_mean_size": 6.3}, "HSE06 against r²SCAN+rVV10": {"on_each_member's_sign": {"agree": 4, "disagree": 0}, "on_each_pair's_order": {"agree": 6, "disagree": 0}, "mean_difference": 8.4, "mean_absolute_difference_as_percent_of_the_mean_size": 2.2, "mean_absolute_difference_in_changes_between_members_as_percent_of_their_mean_size": 3.6}}}, {"quantity": "the barrier on the lowest free path found, in meV per formula unit", "methods_and_checks": ["DFT, from structures that the learned potential PET-MAD proposed. Each semilocal functional has its own relaxations, and any other method is a single point on those of r²SCAN+rVV10. A film is a bulk cell, strained from its own composition's stress-free wurtzite phase. A barrier is its top over the starting state, so it leaves out the larger climb from any lower structure on the way. On a free path the rows of atoms needn't reverse in step, so its barrier depends on the cell's size. The main method is r²SCAN+rVV10. The other methods have only the saddle that is highest in the main one. Barriers have no measured values. The nearest checks against measurements follow, for r²SCAN+rVV10. The steepest slope of a uniform reversal's energy against its polarisation, in stress-free cells, against alloy films' coercive fields: 4.0 times as large on 9 values (mark 50%). This missed our marks. In clamped AlScN it's 6 times. Films switch by nuclei and moving walls. That slope's relative changes, against those of coercive fields: the changes are 39% off; 12 of 14 go the right way. This met our marks."], "members": [{"member": "Ti", "r²SCAN+rVV10": 95.1, "r²SCAN": 90.3, "PBEsol": 88.7, "LDA": 94.6, "HSE06": 88.3}, {"member": "Zr", "r²SCAN+rVV10": 94.3, "r²SCAN": 90.3, "PBEsol": 88.7, "LDA": 93.8, "HSE06": 89.5}, {"member": "Hf", "note": "Its own record lists a doubt. ", "r²SCAN+rVV10": 99.6, "r²SCAN": 94.5, "PBEsol": 93.3, "LDA": 99.6, "HSE06": 93.0}, {"member": "Si", "r²SCAN+rVV10": 99.6, "r²SCAN": 94.4, "PBEsol": 93.4, "LDA": 100.0, "HSE06": 92.5}], "agreement": {"margin": 2.0, "all methods": {"on_each_member's_sign": {"agree": 4, "disagree": 0}, "on_each_pair's_order": {"agree": 4, "disagree": 0, "too_close_to_tell": 2}}, "r²SCAN against r²SCAN+rVV10": {"on_each_member's_sign": {"agree": 4, "disagree": 0}, "on_each_pair's_order": {"agree": 4, "disagree": 0, "too_close_to_tell": 2}, "mean_difference": -4.77, "mean_absolute_difference_as_percent_of_the_mean_size": 4.9, "mean_absolute_difference_in_changes_between_members_as_percent_of_their_mean_size": 19.1}, "PBEsol against r²SCAN+rVV10": {"on_each_member's_sign": {"agree": 4, "disagree": 0}, "on_each_pair's_order": {"agree": 4, "disagree": 0, "too_close_to_tell": 2}, "mean_difference": -6.12, "mean_absolute_difference_as_percent_of_the_mean_size": 6.3, "mean_absolute_difference_in_changes_between_members_as_percent_of_their_mean_size": 12.3}, "LDA against r²SCAN+rVV10": {"on_each_member's_sign": {"agree": 4, "disagree": 0}, "on_each_pair's_order": {"agree": 4, "disagree": 0, "too_close_to_tell": 2}, "mean_difference": -0.15, "mean_absolute_difference_as_percent_of_the_mean_size": 0.4, "mean_absolute_difference_in_changes_between_members_as_percent_of_their_mean_size": 15.7}, "HSE06 against r²SCAN+rVV10": {"on_each_member's_sign": {"agree": 4, "disagree": 0}, "on_each_pair's_order": {"agree": 4, "disagree": 0, "too_close_to_tell": 2}, "mean_difference": -6.32, "mean_absolute_difference_as_percent_of_the_mean_size": 6.5, "mean_absolute_difference_in_changes_between_members_as_percent_of_their_mean_size": 34.8}}}, {"quantity": "the polarisation that reverses by the layered hexagonal structure, in μC/cm²", "methods_and_checks": ["DFT, from structures that the learned potential PET-MAD proposed. Each semilocal functional has its own relaxations, and any other method is a single point on those of r²SCAN+rVV10. A film is a bulk cell, strained from its own composition's stress-free wurtzite phase. The nearest checks against measurements follow, for r²SCAN+rVV10. The polarisation, against the remanent one of AlScN, AlBN, AlYN, AlGdN, GaScN and ZnMgO films: 7% off on 15 values (mark 10%); the changes are 37% off; 6 of 6 go the right way. This met our marks."], "members": [{"member": "Ti", "r²SCAN+rVV10": 124.1, "r²SCAN": 123.8, "PBEsol": 123.9, "LDA": 126.2}, {"member": "Zr", "r²SCAN+rVV10": 118.3, "r²SCAN": 118.1, "PBEsol": 118.1, "LDA": 120.1}, {"member": "Hf", "r²SCAN+rVV10": 119.0, "r²SCAN": 118.8, "PBEsol": 118.8, "LDA": 121.0}, {"member": "Si", "r²SCAN+rVV10": 128.2, "r²SCAN": 127.8, "PBEsol": 127.9, "LDA": 130.3}], "agreement": {"margin": 0.3, "all methods": {"on_each_member's_sign": {"agree": 4, "disagree": 0}, "on_each_pair's_order": {"agree": 6, "disagree": 0}}, "r²SCAN against r²SCAN+rVV10": {"on_each_member's_sign": {"agree": 4, "disagree": 0}, "on_each_pair's_order": {"agree": 6, "disagree": 0}, "mean_difference": -0.275, "mean_absolute_difference_as_percent_of_the_mean_size": 0.2, "mean_absolute_difference_in_changes_between_members_as_percent_of_their_mean_size": 2.0}, "PBEsol against r²SCAN+rVV10": {"on_each_member's_sign": {"agree": 4, "disagree": 0}, "on_each_pair's_order": {"agree": 6, "disagree": 0}, "mean_difference": -0.225, "mean_absolute_difference_as_percent_of_the_mean_size": 0.2, "mean_absolute_difference_in_changes_between_members_as_percent_of_their_mean_size": 0.9}, "LDA against r²SCAN+rVV10": {"on_each_member's_sign": {"agree": 4, "disagree": 0}, "on_each_pair's_order": {"agree": 6, "disagree": 0}, "mean_difference": 2.0, "mean_absolute_difference_as_percent_of_the_mean_size": 1.6, "mean_absolute_difference_in_changes_between_members_as_percent_of_their_mean_size": 2.9}}}]}